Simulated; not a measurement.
{"formula": "NiPtF6", "space_group": "P-31c", "property": "electric field gradients and quadrupole couplings", "method": {"name": "r²SCAN+U (U = 2.4 eV on Ni)", "program": "our DFT code", "known_error": "In our tests on 74 crystals, none a known magnet or with a U, 83 quadrupole couplings lay typically 10% from the measured ones, but small ones can be far off, and in four salts with nearly degenerate d orbitals Fe's Mössbauer splittings were mostly 1.6 to 3 times too large."}, "notes": ["The gradients are for atoms at rest. Vzz is the tensor's principal value of largest size. A coupling is the size of eQVzz/h, for the isotope's tabulated quadrupole moment Q (Stone, IAEA, INDC(NDS)-0833, 2021).", "Spin–orbit coupling is left out, which can move the gradients at and beside Pt. In our tests it moved some heavy elements' by next to nothing, and Bi's in Bi₂Se₃ by over half.", "The gradient at Ni is less sure than the known error says. In our repeats of gradients over 0.3 × 10²¹ V/m² that passed our other checks, our DFT code's and VASP's sizes differed by over a quarter at 17 of 48 sites of Ni and 12 of 44 of Ir, against 4% of all others.", "The gradients are those of the magnetic state, whose order, uneven filling of the orbitals or slight distortion can give a site a gradient or an asymmetry that the structure's symmetry forbids. Where it makes a site's atoms differ, the largest is given. An NQR line leaves out the hyperfine field of that order, which would split it.", "The remaining notes are on the crystal's structure and ground state.", "In our tests on five chlorides and bromides, the gap in r²SCAN with a U was up to 1.5 eV too narrow. We have tested no fluoride, whose gap may be several eV too narrow.", "With spin–orbit coupling a gap in r²SCAN+U is usually too narrow, so it needn't be nearer the real one than the gap without.", "r²SCAN+U can choose the wrong magnetic order, or give one to a crystal that really has none."], "caution": "The crystal's structure or ground state is in some doubt; see the notes after the results.", "structure": {"cell": {"a": 4.856, "c": 9.187}, "sites": [["Ni", "2c", "1/3", "2/3", 0.25], ["Pt", "2b", 0, 0, 0], ["F", "12i", 0.0021, 0.3278, 0.1231]], "relaxed_in": "r²SCAN+U (U = 2.4 eV on Ni)", "starting_structure": "a calculated one from the Alexandria database"}, "values": {"sites": {"Ni": {"Vzz_1e21_V_per_m2": -0.144, "asymmetry": 0.0, "Vzz_axis": "along c", "isotope": "61Ni", "quadrupole_coupling_size_MHz": 0.565, "highest_NQR_line_MHz": 0.283}, "Pt": {"Vzz_1e21_V_per_m2": null}, "F": {"Vzz_1e21_V_per_m2": 22.5, "asymmetry": 0.25}}}, "ground_state": {"method": "r²SCAN+U", "program": "our DFT code", "energy_above_hull_meV_per_atom": 9, "magnetic_order": "ferromagnetic"}, "notes_on_the_results": {"notes": ["In 10²¹ V/m², Vzz comes out as −0.02 (asymmetry 0.00) at Pt. That isn't given as a value, since it's what is left of large parts that cancel, on which our codes have disagreed.", "By Löwdin's projections, Ni's d orbitals hold 8.16 electrons, and dxy + dx²−y² − (dxz + dyz)/2 − dz² is +0.03, with z along the axis of Vzz. These counts move charge from anions to cations, so they compare only between sites with like neighbours, and to about 0.03 electron. A positive imbalance makes Vzz more positive, but uneven p orbitals, which aren't counted, often outweigh it.", "The remaining notes are on the crystal's structure and ground state.", "The crystal lies 9 meV per atom above another structure of this formula, a measured one (COD 1536617) in space group R-3."]}, "run_times": {"this_property": ["Our DFT code, r²SCAN+U single point with electric field gradients (16 atoms, 256 k-points, spin-polarised): 18 s on 16 vCPUs (AMD EPYC).", "Our DFT code, r²SCAN+U single point (16 atoms, 256 k-points, spin-polarised): 22 s on 16 vCPUs (AMD EPYC).", "Together these used 11 vCPU-minutes."]}}